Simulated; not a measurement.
{"title": "Selective deposition: H₂ [hydrogen] on what MoOCl₄ [tetrachlorooxomolybdenum] leaves on amorphous WO₃ with 4.1 OH per nm² (a model of tungsten's native oxide)", "notation": "A star marks what is bound to the surface. Where an atom is called the face's, it may be the fragment's.", "series": [{"series": "Selective deposition: H₂ [hydrogen] on what MoOCl₄ [tetrachlorooxomolybdenum] leaves on each surface", "what_changes": "the surface"}, {"series": "Selective deposition: H₂ [hydrogen] on what each precursor leaves on amorphous WO₃ with 4.1 OH per nm² (a model of tungsten's native oxide)", "what_changes": "the precursor"}, {"series": "Selective deposition: each co-reactant on what MoOCl₄ [tetrachlorooxomolybdenum] leaves on amorphous WO₃ with 4.1 OH per nm² (a model of tungsten's native oxide)", "what_changes": "the co-reactant"}], "method": {"slab": "The slab is a free film of fixed area, which a learned potential quenched from the melt, gave three split water molecules on top, and annealed. r²SCAN+rVV10 then relaxed it, and found no lower form in three anneals of 2 ps from 700 K. Its lower part is held, and its back is bare. It carries the product of the fastest first reaction that was found, O–H* + MoOCl₄ → O–MoOCl₃* + HCl. For this record DFT relaxed all but the 41 held atoms of the slab's 109 (MoW₂₄H₅O₇₆Cl₃), in a periodic cell of 13.00 by 13.00 Å at 120° (1.46 nm²) that is 30 Å high.", "dft": "Plane-wave PAW DFT, with a cutoff of 540 eV (around which the plane waves fade out), the Γ point alone, Gaussian smearing of 0.01 eV and a dipole correction. Each gas is one molecule in a box, at the same cutoff. Structures were converged on r²SCAN+rVV10's own forces, to 0.03 eV/Å unless a doubt says otherwise, by our optimiser, in which a learned potential only chooses the next point. Each energy is then a single point with a search for lower electronic states, magnetic ones included. The values in HSE06-D3(BJ), optB88-vdW, rev-vdW-DF2 and ωB97M-V are such single points on r²SCAN+rVV10's structures, and not those methods' own minima or saddles.", "search_for_poses": "The bound state is the lowest unreacted one that the searches for reactions met, so only places near the reacting sites were tried.", "search_for_reactions": "The sorts of reaction were chosen by rule, from the molecule's groups and the face's sites. Each was searched with the potential PET-MAD (PET-MAD-S 1.6, learned from r²SCAN without spin), with D3(BJ) added, from many docked starts at a few sites of each kind, by climbing from half-made bonds and by driving them. A second search with a learned potential proposed further paths. DFT followed the likeliest paths of the likeliest sorts, going by their tops and by how firmly their products are held. A product is its own path's, and a lower one may lie at another site. A saddle has a negative curvature in DFT, and was followed down on both sides. No barrier was searched for between the gas, the bound state and a path's own start. A lower path, or another reaction altogether, may exist.", "warnings": "The optimiser's points go through the program's interface for dynamics, which can warn of a trajectory's energy whenever the search jumps to an unrelated structure. A real change of electronic state at a given structure shows against its single point, and is then listed as a doubt.", "states": "All of these are r²SCAN+rVV10's, unless a key names another method. An atom's number is its place in the cell, and a bonded neighbour is any atom within about 1.3 times the sum of the covalent radii, which at a saddle can be a mere contact. Energies count from the surface before the step, with any arriving gas far away. An imaginary wavenumber is from DFT's curvature along a direction that the optimiser's model gave, so its size is a lower limit. A slab's gap and edges are those of the whole thin slab at its k-points, surface states and underside included, so they aren't the material's own. Where a molecule has no bound empty level, its LUMO is a state of its box. The dipole is the whole cell's, and is positive where its positive end is on top. Lists of vibrations hold the other atoms still, and so can give a smaller imaginary one. Positions are those of the molecule and the atoms that hold it, with the vacuum along +z."}, "known_errors": ["This method's transition states missed our check against measurements: r²SCAN+rVV10 put 18 of 19, mostly of small molecules on silicon and metals, lower against the gas than experiments do, and was off by 0.38 eV on average (76% of their mean size, or 3.7 decades in a rate at 250 °C), and rev-vdW-DF2 by 0.30 eV (59%). A second check judged r²SCAN+rVV10's mean errors by pass marks that we fixed beforehand. Its measurements are mostly of small molecules, and its desorptions mostly of weakly bound ones, near 200 K. The 55 free-energy barriers to desorption from metals were 22% off, mostly too high, which passes, but is no better than guessing one value for all (rev-vdW-DF2 was 30% off, mostly too low, and misses). Without Au and Ag r²SCAN+rVV10's error is 32%, which would miss. The 31 on bare oxides and graphite were 18% off, which passes (rev-vdW-DF2 was 29% off, and misses). The 20 prefactors of desorption were 1.5 decades off, mostly too high, which only just passes, but is no better than guessing one value for all. The 16 free-energy barriers to a first reaction on metals were 26% off, mostly too low, which misses (rev-vdW-DF2 was 26% off, mostly too low, and misses). The 14 free-energy barriers to a layer's decomposition on metals were 51% off, mostly too high, which misses, and is no better than guessing one value for all (rev-vdW-DF2 was 50% off, and misses). The worst was four times too high, in a perfect layer that left its fragments no free site, and 3 more layers gave no value. The 10 chances that a precursor reacts at a collision were 4.2 decades off, too high in 8, which misses, and is no better than guessing one value for all (rev-vdW-DF2 was 4.0 decades off, too high in 8, and misses). About half of those references are our estimates from the dose that saturates a face, whereas the calculation is for its best site. The 12 chances that H₂ or CH₄ reacts at a collision with a metal were 1.6 decades off, too high in 12, which passes (rev-vdW-DF2 was 1.0 decades off, too high in 10, and passes). The 43 full layers' densities were 27% off, which misses. On metals the outcome was right for 42 of 43 molecules that react on heating, and 18 of 27 that leave whole, which misses. Another 5 of its slowest cases hadn't ended. No rate was checked for a precursor of Mo, Ru or Hf, on a native oxide, or for any precursor on a layer.", "In r²SCAN+rVV10, 39 bound states moved by 0.02 eV on average (1% of the binding), and by 0.2 eV at most. The tops of 34 fastest reactions moved by 0.11 eV (11% of the barrier): four were lower by 0.1 to 0.5 eV, and three were higher, the worst by 0.8 and 1.2 eV. Once a slower reaction's top fell by 0.5 eV, which made it the fastest. Both searches share their potentials and their rules for sites, so they can miss the same path.", "Outside the rates, energies are electronic ones, extrapolated to no smearing, with no zero-point, thermal or entropy terms and no spin–orbit coupling. They hold for this slab and coverage, and the slab's size wasn't varied for this case.", "The face is one ideal slab, without steps, defects or impurities other than any that its description names, and it carries one such molecule in each cell.", "These are calculated steps on ideal slabs, and no forecast of whether or where a film grows, even where the methods agree. A rule that we built on such steps called 22 of 50 published cases of selective deposition rightly (44%), where always saying “no selectivity” gets 25."], "doubts": ["This is one patch of 1.5 nm² of one glass, whose sites differ from each other and from other patches'. All of its W is W(VI), where a real native oxide has lower oxides and the metal beneath it, which can take or give electrons.", "The fragment is taken as given. By r²SCAN+rVV10 at 250 °C and 10 Pa it forms at 10^0.8 s⁻¹ for each site. That first reaction has doubts of its own.", "Some of these results are doubtful; see the notes after them."], "binding": {"value": {"quantity": "adsorption energy, which is negative where it binds. With its sign turned it's the barrier to desorption, if none lies in the way of adsorption", "eV": {"r²SCAN+rVV10": -0.11, "HSE06-D3(BJ)": -0.14, "optB88-vdW": -0.15, "rev-vdW-DF2": -0.11, "ωB97M-V": -0.12}, "agreement": "The slab's 5 methods with dispersion agree on the sign, and span 0.04 eV, or 36% of r²SCAN+rVV10's value."}, "held_by": "no bond or hydrogen bond, going by distances", "shortest_distances_Å": {"its H to the face's O": 2.68}, "states": {"the surface alone": {"bonded_neighbours_Å": {"O8": "W73 1.81, W69 2.09", "H99": "O4 0.97"}, "bader_charges_e": {"O8": -1.09, "H99": 0.61}, "gap_eV": {"r²SCAN+rVV10": 1.97, "HSE06-D3(BJ)": 2.77}, "band_edges_from_the_vacuum_eV": {"r²SCAN+rVV10": {"highest_filled": -8.22, "lowest_empty": -6.25}, "HSE06-D3(BJ)": {"highest_filled": -8.81, "lowest_empty": -6.04}}, "dipole_e_Å": 0.07}, "the free molecule": {"bonded_neighbours_Å": {"H110": "H111 0.74", "H111": "H110 0.74"}, "bader_charges_e": {"H110": 0.0, "H111": 0.0}, "homo_lumo_gap_eV": {"r²SCAN+rVV10": 10.91, "HSE06-D3(BJ)": 11.49}}, "the bound molecule": {"bonded_neighbours_Å": {"O8": "W73 1.81, W69 2.09", "H99": "O4 0.97", "H110": "H111 0.75", "H111": "H110 0.75"}, "bader_charges_e": {"O8": -1.08, "H99": 0.61, "H110": 0.02, "H111": -0.01, "sum over the atoms from the gas": 0.01}, "gap_eV": {"r²SCAN+rVV10": 1.97, "HSE06-D3(BJ)": 2.77}, "dipole_e_Å": 0.09}}, "vibrations": {"method": "r²SCAN+rVV10, harmonic, with imaginary wavenumbers written as negative", "moving_atoms": "H2", "zero_point_energy_less_the_reactants_eV": 0.06, "wavenumbers_per_cm": [4371, 332, 223, 162, 134, 98]}, "positions_Å": "O4 12.45 7.19 14.85; O8 9.66 5.40 14.63; W69 8.74 6.79 13.37; W73 10.16 3.67 14.71; H99 11.62 6.80 15.17; H110 10.46 7.13 17.20; H111 10.21 6.45 17.03"}, "notes_on_the_binding": ["HSE06-D3(BJ)'s values are less sure, since the program warned of the surface alone and the bound molecule (dispersion reference change)."], "reactions": [{"sort": "transfer of its hydrogen to the fragment's Cl", "equation": "MoOCl₃* + H₂ → MoHOCl₂* + HCl", "reacting_bonds": {"where_the_path's_search_began": "at the grafted Mo, with the molecule's hydrogen going straight to the Cl", "bonds_to_form": ["H111–Cl107", "Mo105–H110"], "bonds_to_break": ["H110–H111"], "bonds_free_to_break_or_stay": ["Mo105–Cl107"]}, "outcome": "One saddle was found on the path.", "values": [{"quantity": "barrier, from the bound molecule to the highest saddle", "eV": {"r²SCAN+rVV10": 1.38, "HSE06-D3(BJ)": 1.57, "optB88-vdW": 1.46, "rev-vdW-DF2": 1.4, "ωB97M-V": 1.53}, "agreement": "The slab's 5 methods with dispersion span 0.19 eV, or 14% of r²SCAN+rVV10's value."}, {"quantity": "energy of the highest saddle, from the reactants apart", "eV": {"r²SCAN+rVV10": 1.27, "HSE06-D3(BJ)": 1.43, "optB88-vdW": 1.31, "rev-vdW-DF2": 1.29, "ωB97M-V": 1.4}, "agreement": "The slab's 5 methods with dispersion agree on the sign, and span 0.16 eV, or 13% of r²SCAN+rVV10's value."}, {"quantity": "reaction energy with all the products on the surface, from the reactants apart", "eV": {"r²SCAN+rVV10": 0.79, "HSE06-D3(BJ)": 0.62, "optB88-vdW": 0.83, "rev-vdW-DF2": 0.82, "ωB97M-V": 0.4}, "agreement": "The slab's 5 methods with dispersion agree on the sign, and span 0.43 eV, or 54% of r²SCAN+rVV10's value."}, {"quantity": "reaction energy with the by-product in the gas, from the reactants apart", "eV": {"r²SCAN+rVV10": 1.13, "HSE06-D3(BJ)": 0.99, "optB88-vdW": 1.2, "rev-vdW-DF2": 1.12, "ωB97M-V": 0.71}, "agreement": "The slab's 5 methods with dispersion agree on the sign, and span 0.49 eV, or 43% of r²SCAN+rVV10's value."}, {"quantity": "desorption energy of the by-product, which includes the surface's relaxation afterwards, with no barrier searched for", "eV": {"r²SCAN+rVV10": 0.34, "HSE06-D3(BJ)": 0.36, "optB88-vdW": 0.37, "rev-vdW-DF2": 0.31, "ωB97M-V": 0.31}, "agreement": "The slab's 5 methods with dispersion agree on the sign, and span 0.06 eV, or 18% of r²SCAN+rVV10's value."}], "notes": ["HSE06-D3(BJ)'s values are less sure, since the program warned of the surface before the step, the saddle, the path's end, the adsorbed complex and the surface after the step (dispersion reference change)."], "states": [{"state": "the path's start", "is": "a minimum", "energy_eV": -0.08, "lengths_Å": {"H111–Cl107": 3.61, "Mo105–H110": 5.21, "H110–H111": 0.74, "Mo105–Cl107": 2.34}}, {"state": "the saddle", "is": "a saddle", "energy_eV": 1.27, "lengths_Å": {"H111–Cl107": 1.63, "Mo105–H110": 1.85, "H110–H111": 0.91, "Mo105–Cl107": 2.97}, "angles_deg": {"H110–H111–Cl107": 166, "Mo105–Cl107–H111": 43, "H111–H110–Mo105": 93, "Cl107–Mo105–H110": 58}, "imaginary_wavenumber_per_cm": 144, "bonded_neighbours_Å": {"Mo105": "O106 1.65, O56 1.91, O55 2.19, H110 1.85, H111 2.10, Cl109 2.33, Cl108 2.39, Cl107 2.97", "Cl107": "H111 1.63, Mo105 2.97", "H110": "H111 0.91, Mo105 1.85", "H111": "H110 0.91, Cl107 1.63, Mo105 2.10"}, "bader_charges_e": {"Mo105": 2.49, "Cl107": -0.46, "H110": -0.16, "H111": 0.25}, "gap_eV": {"r²SCAN+rVV10": 2.08, "HSE06-D3(BJ)": 2.89}, "dipole_e_Å": 0.12}, {"state": "the path's end", "is": "a minimum", "energy_eV": 0.79, "lengths_Å": {"H111–Cl107": 1.29, "Mo105–H110": 1.66, "H110–H111": 3.24, "Mo105–Cl107": 4.14}, "bonded_neighbours_Å": {"Mo105": "H110 1.66, O106 1.66, O56 1.98, O55 2.07, Cl108 2.36, Cl109 2.38", "Cl107": "H111 1.29", "H110": "Mo105 1.66", "H111": "Cl107 1.29"}, "bader_charges_e": {"Mo105": 2.34, "Cl107": -0.28, "H110": -0.05, "H111": 0.32}, "gap_eV": {"r²SCAN+rVV10": 1.65, "HSE06-D3(BJ)": 2.52}, "dipole_e_Å": 0.23}, {"state": "the surface after the step", "is": "a minimum", "lengths_Å": {"Mo105–H110": 1.66}, "bonded_neighbours_Å": {"Mo105": "O106 1.65, O56 1.99, O55 2.09, H110 1.66, Cl108 2.37, Cl109 2.38", "H110": "Mo105 1.66"}, "bader_charges_e": {"Mo105": 2.33, "H110": -0.05}, "gap_eV": {"r²SCAN+rVV10": 1.6, "HSE06-D3(BJ)": 2.47}, "band_edges_from_the_vacuum_eV": {"r²SCAN+rVV10": {"highest_filled": -7.27, "lowest_empty": -5.67}, "HSE06-D3(BJ)": {"highest_filled": -7.93, "lowest_empty": -5.46}}, "dipole_e_Å": 0.11}, {"state": "the leaving gas", "is": "a molecule of HCl", "lengths_Å": {"H111–Cl107": 1.28}, "bonded_neighbours_Å": {"Cl107": "H111 1.28", "H111": "Cl107 1.28"}, "bader_charges_e": {"Cl107": -0.29, "H111": 0.29}, "homo_lumo_gap_eV": {"r²SCAN+rVV10": 7.77, "HSE06-D3(BJ)": 8.29}}], "vibrations_at_its_top": {"method": "r²SCAN+rVV10, harmonic, with imaginary wavenumbers written as negative", "moving_atoms": "H3ClMo", "zero_point_energy_less_the_reactants_eV": 0.13, "wavenumbers_per_cm": [3404, 2165, 1508, 1051, 912, 752, 666, 514, 486, 430, 291, 205, 148, 90, -100]}, "positions_Å": {"the saddle": "Mo105 11.05 3.05 18.20; Cl107 8.94 0.95 18.37; H110 11.15 1.64 19.39; H111 10.35 1.30 19.12", "the surface after the step": "O55 11.39 1.24 17.08; O56 10.40 3.43 16.46; Mo105 11.43 3.05 18.12; O106 10.28 3.22 19.30; Cl108 12.07 5.32 17.94; Cl109 13.71 2.88 18.76; H110 11.97 1.74 18.98"}}, {"sort": "transfer of its hydrogen to the fragment's O", "equation": "MoOCl₃* + H₂ → MoHCl₃(OH)*", "reacting_bonds": {"where_the_path's_search_began": "at the grafted Mo, with the molecule's hydrogen going straight to the O", "bonds_to_form": ["H111–O106", "Mo105–H110"], "bonds_to_break": ["H110–H111"]}, "outcome": "One saddle was found on the path. DFT relaxed another start to a lower form of the product than the path's end, and that gives the reaction energy. No way to it was joined.", "values": [{"quantity": "barrier, from the bound molecule to the highest saddle", "eV": {"r²SCAN+rVV10": 2.18, "HSE06-D3(BJ)": 2.32, "optB88-vdW": 2.28, "rev-vdW-DF2": 2.17, "ωB97M-V": 2.42}, "agreement": "The slab's 5 methods with dispersion span 0.25 eV, or 11% of r²SCAN+rVV10's value."}, {"quantity": "energy of the highest saddle, from the reactants apart", "eV": {"r²SCAN+rVV10": 2.08, "HSE06-D3(BJ)": 2.18, "optB88-vdW": 2.13, "rev-vdW-DF2": 2.05, "ωB97M-V": 2.3}, "agreement": "The slab's 5 methods with dispersion agree on the sign, and span 0.25 eV, or 12% of r²SCAN+rVV10's value."}, {"quantity": "reaction energy with all the products on the surface, from the reactants apart", "eV": {"r²SCAN+rVV10": 0.76, "HSE06-D3(BJ)": 0.62, "optB88-vdW": 0.89, "rev-vdW-DF2": 0.85, "ωB97M-V": 0.51}, "agreement": "The slab's 5 methods with dispersion agree on the sign, and span 0.38 eV, or 50% of r²SCAN+rVV10's value."}], "notes": ["HSE06-D3(BJ)'s values are less sure, since the program warned of the surface before the step, the path's start, the saddle, the path's end and the products together on the surface (dispersion reference change)."], "states": [{"state": "the saddle", "is": "a saddle", "energy_eV": 2.08, "lengths_Å": {"H111–O106": 1.28, "Mo105–H110": 1.79, "H110–H111": 1.0}, "angles_deg": {"H110–H111–O106": 139, "H111–H110–Mo105": 76}, "imaginary_wavenumber_per_cm": 1495, "bonded_neighbours_Å": {"Mo105": "O106 1.78, O56 2.00, O55 2.12, H110 1.79, H111 1.83, Cl109 2.32, Cl108 2.34, Cl107 2.44", "O106": "Mo105 1.78", "H110": "H111 1.00, Mo105 1.79", "H111": "H110 1.00, Mo105 1.83"}, "bader_charges_e": {"Mo105": 2.47, "O106": -0.76, "H110": -0.16, "H111": 0.36, "sum over the atoms from the gas": 0.21}, "gap_eV": {"r²SCAN+rVV10": 2.02, "HSE06-D3(BJ)": 2.89}, "dipole_e_Å": 0.42}, {"state": "the products together on the surface", "bonded_neighbours_Å": {"Mo105": "H110 1.64, O106 1.84, O56 1.88, O55 2.15, Cl108 2.35, Cl107 2.40, Cl109 2.47", "O106": "H111 0.97, Mo105 1.84", "H110": "Mo105 1.64", "H111": "O106 0.97"}, "bader_charges_e": {"Mo105": 2.37, "O106": -1.01, "H110": -0.04, "H111": 0.64}, "gap_eV": {"r²SCAN+rVV10": 1.22, "HSE06-D3(BJ)": 2.12}, "dipole_e_Å": 0.15}]}], "rates": {"about": "Rates are by transition-state theory, from each named method's energies on r²SCAN+rVV10's structures, with a value for each temperature. The spread is the range of the methods' logarithms. rev-vdW-DF2 and optB88-vdW are close kin, so their agreement shows little. Gases are ideal, with their translation, rigid rotation, symmetry number and spin. Calculated vibrations are r²SCAN+rVV10's harmonic ones, of the whole molecule and of the surface's light atoms that it engages. A small imaginary one counts as real, and any under 50 cm⁻¹ is raised to that. Estimated vibrations come from a rule of ours, which turns a gas's rigid motions into soft vibrations and is fitted to calculated ones, so their prefactors are only typical ones. On 919 calculated states, most of them outside that fit, it misses the free energy's thermal part by 12% on average (about 13-fold in a rate at 280 °C), and by far more with bulky ligands, so it's shifted to match a like calculated state where there is one. Where H₂ meets a precursor's fragment, the estimate for a top or an added product is instead the median of the like calculated ones, which misses those by 7% on average. Every site is taken to cover 0.2 nm², to match the calculated one, to ignore its neighbours and to trap each molecule that strikes it while it's empty. Desorption follows from that by detailed balance. “At once” marks a constant over kT/h, about 10¹³ s⁻¹, where this theory fails and no spread is given. A reaction's rate is how fast an unreacted site is converted for good, if that were its only reaction. A product can fall back until its by-product leaves, or until a further step uses it up, which is assumed to take a second. Only the time that a site spends unreacted is counted, so a rate can exceed that step's. The rate includes the wait for a molecule, so it can't exceed the collisions, and methods that all reach that limit may still differ on the barrier. Tunnelling, other conformers and a weakly bound molecule's free gliding are left out, so the spread isn't the whole error. These are single steps on an ideal face, and not rates of growth.", "celsius": [150, 250, 350, 450], "gas_pressure_Pa": 10, "log10_collisions_with_a_site_per_second": [5.3, 5.2, 5.2, 5.1], "the_whole_molecule": {"vibrations": "calculated", "entropy_of_adsorption_J_per_mol_K_at_250_C_and_1_bar": -74, "desorption": {"log10_prefactor_per_second_at_250_C": 12.9, "arrhenius_activation_energy_eV_at_250_C": {"r²SCAN+rVV10": 0.02, "rev-vdW-DF2": 0.02, "optB88-vdW": 0.05, "HSE06-D3(BJ)": 0.04, "ωB97M-V": 0.03}, "log10_rate_constant_per_second": {"r²SCAN+rVV10": [12.6, 12.7, 12.7, 12.7], "rev-vdW-DF2": [12.6, 12.7, 12.7, 12.7], "optB88-vdW": [12.2, 12.3, 12.4, 12.4], "HSE06-D3(BJ)": [12.3, 12.4, 12.5, 12.5], "ωB97M-V": [12.5, 12.6, 12.6, 12.6], "spread": [0.4, 0.4, 0.3, 0.3]}}, "log10_share_of_sites_taken_if_it_did_not_react": {"r²SCAN+rVV10": [-7.4, -7.5, -7.5, -7.6], "rev-vdW-DF2": [-7.3, -7.4, -7.5, -7.5], "optB88-vdW": [-6.9, -7.1, -7.2, -7.3], "HSE06-D3(BJ)": [-7.1, -7.2, -7.3, -7.4], "ωB97M-V": [-7.2, -7.3, -7.4, -7.5], "spread": [0.5, 0.4, 0.3, 0.3]}}, "reactions": [{"equation": "MoOCl₃* + H₂ → MoHOCl₂* + HCl", "vibrations": "calculated", "over_its_transition_state_from_the_bound_molecule": {"log10_prefactor_per_second_at_250_C": 10.0, "arrhenius_activation_energy_eV_at_250_C": {"r²SCAN+rVV10": 1.35, "rev-vdW-DF2": 1.37, "optB88-vdW": 1.43, "HSE06-D3(BJ)": 1.54, "ωB97M-V": 1.5}, "log10_rate_constant_per_second": {"r²SCAN+rVV10": [-6.1, -3.0, -0.9, 0.6], "rev-vdW-DF2": [-6.4, -3.2, -1.1, 0.4], "optB88-vdW": [-7.0, -3.8, -1.6, 0.0], "HSE06-D3(BJ)": [-8.4, -4.8, -2.5, -0.8], "ωB97M-V": [-7.8, -4.4, -2.1, -0.5], "spread": [2.3, 1.8, 1.6, 1.4]}}, "log10_reverse_rate_constant_per_second": {"r²SCAN+rVV10": [5.7, 6.7, 7.4, 7.9], "rev-vdW-DF2": [5.8, 6.7, 7.4, 7.9], "optB88-vdW": [5.7, 6.7, 7.3, 7.8], "HSE06-D3(BJ)": [1.7, 3.5, 4.7, 5.5], "ωB97M-V": [-0.5, 1.7, 3.1, 4.2], "spread": [6.3, 5.0, 4.3, 3.7]}, "desorption_of_its_by_product": {"log10_prefactor_per_second_at_250_C": 14.2, "arrhenius_activation_energy_eV_at_250_C": {"r²SCAN+rVV10": 0.25, "rev-vdW-DF2": 0.22, "optB88-vdW": 0.28, "HSE06-D3(BJ)": 0.27, "ωB97M-V": 0.21}, "log10_rate_constant_per_second": {"r²SCAN+rVV10": [11.2, 11.8, 12.2, 12.4], "rev-vdW-DF2": [11.6, 12.1, 12.4, 12.7], "optB88-vdW": [10.9, 11.5, 12.0, 12.2], "HSE06-D3(BJ)": [10.9, 11.6, 12.0, 12.3], "ωB97M-V": [11.6, 12.1, 12.5, 12.7], "spread": [0.7, 0.6, 0.5, 0.5]}}, "log10_chance_that_a_colliding_molecule_reacts_before_it_leaves": {"r²SCAN+rVV10": [-18.7, -15.7, -13.6, -12.1], "rev-vdW-DF2": [-19.0, -15.9, -13.8, -12.3], "optB88-vdW": [-19.2, -16.1, -14.0, -12.4], "HSE06-D3(BJ)": [-20.7, -17.3, -15.0, -13.3], "ωB97M-V": [-20.3, -17.0, -14.7, -13.1], "spread": [2.0, 1.6, 1.4, 1.2]}, "log10_rate_per_site_per_second_if_it_were_the_only_reaction": {"r²SCAN+rVV10": [-13.5, -10.5, -8.5, -7.0], "rev-vdW-DF2": [-13.7, -10.7, -8.6, -7.1], "optB88-vdW": [-14.0, -10.9, -8.8, -7.3], "HSE06-D3(BJ)": [-15.4, -12.1, -9.8, -8.1], "ωB97M-V": [-15.1, -11.8, -9.5, -7.9], "spread": [1.9, 1.6, 1.3, 1.1]}}, {"equation": "MoOCl₃* + H₂ → MoHCl₃(OH)*", "note": "By r²SCAN+rVV10 at 250 °C its product mostly falls back, so its rate rests on the assumed further step, and would be higher if that is quicker.", "vibrations": "calculated and estimated", "over_its_transition_state_from_the_bound_molecule": {"log10_prefactor_per_second_at_250_C": 10.4, "log10_rate_constant_per_second": {"r²SCAN+rVV10": [-15.3, -10.4, -7.0, -4.6], "rev-vdW-DF2": [-15.1, -10.2, -6.9, -4.5], "optB88-vdW": [-16.4, -11.3, -7.8, -5.3], "HSE06-D3(BJ)": [-16.9, -11.6, -8.1, -5.6], "ωB97M-V": [-18.1, -12.7, -9.0, -6.3], "spread": [3.0, 2.5, 2.1, 1.8]}}, "log10_rate_per_site_per_second_if_it_were_the_only_reaction": {"r²SCAN+rVV10": [-22.7, -18.8, -17.3, -16.3], "rev-vdW-DF2": [-22.5, -19.6, -18.1, -16.9], "optB88-vdW": [-23.4, -20.0, -18.4, -17.2], "HSE06-D3(BJ)": [-23.9, -18.9, -16.3, -15.3], "ωB97M-V": [-25.3, -20.0, -16.4, -14.6], "spread": [2.8, 1.2, 2.1, 2.6]}}]}, "notes_on_the_results": {"doubts": ["D3's coefficients for W switch near these structures, by a step of about 0.12 eV for each such atom, so HSE06-D3(BJ)'s values are less sure."]}, "run_times": ["r²SCAN+rVV10 relaxation, with the learned potential PET-MAD choosing the steps, 9 runs (109 to 111 atoms): 61 to 306 s each on 16 vCPUs (AMD EPYC, Intel Xeon).", "r²SCAN+rVV10 single point, with a search for lower electronic states, 15 runs (109 to 111 atoms): 130 to 464 s each on 16 vCPUs (AMD EPYC, Intel Xeon).", "r²SCAN+rVV10 relaxation of a molecule in the DFT code, with the learned potential PET-MAD choosing the steps, 2 runs (2 atoms): 13 to 16 s each on 8 vCPUs (AMD EPYC).", "r²SCAN+rVV10 single point of a molecule in the DFT code, with a search for lower electronic states, 2 runs (2 atoms): 15 to 18 s each on 8 vCPUs (AMD EPYC).", "search for the step's paths with the learned potential PET-MAD and D3(BJ), 2 runs (111 atoms): 1,040 to 1,797 s each on 16 vCPUs (Intel Xeon).", "first guesses at the step's saddles with the learned potential PET-MAD and D3(BJ), 2 runs (111 atoms): 301 to 341 s each on 16 vCPUs (Intel Xeon).", "searches for saddles and their ends with a learned potential, and not DFT, 6 runs (111 atoms): 4 to 123 s each on one shared H100.", "turning groups about their bonds, with no energies, 2 runs: 2 s each on 4 vCPUs (AMD EPYC).", "checks of the proposed structures with the learned potential PET-MAD and D3(BJ), 2 runs (111 atoms): 177 to 264 s each on 8 vCPUs (Intel Xeon).", "r²SCAN+rVV10 search for saddles and their ends in the DFT code, with the learned potential PET-MAD choosing the steps, 2 runs (111 atoms): 1,196 to 2,295 s each on 32 vCPUs (AMD EPYC, Intel Xeon).", "anneals by molecular dynamics, and relaxations with a learned potential, and not DFT, 2 runs (109 to 111 atoms): 50 to 73 s each on one shared H100.", "rev-vdW-DF2 single point of a molecule in the DFT code, with a search for lower electronic states, 2 runs (2 atoms): 10 to 21 s each on 8 vCPUs (AMD EPYC).", "optB88-vdW single point of a molecule in the DFT code, with a search for lower electronic states, 2 runs (2 atoms): 10 to 20 s each on 8 vCPUs (AMD EPYC).", "HSE06-D3(BJ) single point of a molecule in the DFT code, with a search for lower electronic states, 2 runs (2 atoms): 9 to 21 s each on 8 vCPUs (AMD EPYC).", "ωB97M-V single point of a molecule in the DFT code, with a search for lower electronic states, 2 runs (2 atoms): 25 to 37 s each on 8 vCPUs (AMD EPYC).", "rev-vdW-DF2 single point, with a search for lower electronic states, 2 runs (109 to 111 atoms): 112 to 181 s each on 16 vCPUs (AMD EPYC, Intel Xeon).", "optB88-vdW single point, with a search for lower electronic states, 2 runs (109 to 111 atoms): 95 to 138 s each on 16 vCPUs (AMD EPYC, Intel Xeon).", "HSE06-D3(BJ) single point, with a search for lower electronic states, 2 runs (109 to 111 atoms): 475 to 519 s each on 16 vCPUs (AMD EPYC).", "ωB97M-V single point, with a search for lower electronic states, 2 runs (109 to 111 atoms): 1,667 to 3,970 s each on 16 vCPUs (AMD EPYC).", "rev-vdW-DF2 single points on 4 structures in the DFT code, with a search for lower electronic states (111 atoms): 758 s on 16 vCPUs (Intel Xeon).", "optB88-vdW single points on 4 structures in the DFT code, with a search for lower electronic states (111 atoms): 313 s on 16 vCPUs (Intel Xeon).", "HSE06-D3(BJ) single points on 4 structures in the DFT code, with a search for lower electronic states (111 atoms): 1,715 s on 16 vCPUs (AMD EPYC).", "ωB97M-V single points on 4 structures in the DFT code, with a search for lower electronic states (111 atoms): 10,924 s on 16 vCPUs (Intel Xeon).", "rev-vdW-DF2 single points on 3 structures in the DFT code, with a search for lower electronic states (111 atoms): 222 s on 16 vCPUs (Intel Xeon).", "optB88-vdW single points on 3 structures in the DFT code, with a search for lower electronic states (111 atoms): 288 s on 16 vCPUs (Intel Xeon).", "HSE06-D3(BJ) single points on 3 structures in the DFT code, with a search for lower electronic states (111 atoms): 1,069 s on 16 vCPUs (AMD EPYC).", "ωB97M-V single points on 3 structures in the DFT code, with a search for lower electronic states (111 atoms): 8,369 s on 16 vCPUs (Intel Xeon).", "r²SCAN+rVV10 force constants by finite differences in the DFT code, 8 runs (109 to 111 atoms): 149 to 1,293 s each on 16 vCPUs (AMD EPYC, Intel Xeon).", "r²SCAN+rVV10 force constants by finite differences in the DFT code, 2 runs (2 atoms): 25 to 30 s each on 8 vCPUs (AMD EPYC)."]}